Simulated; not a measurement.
{"formula": "Y2(CN2)3", "space_group": "C2/m", "property": "infrared spectrum", "method": {"name": "r²SCAN, from the harmonic vibrations at Γ and the Born charges", "program": "dft", "known_error": "In our tests of r²SCAN on 200 measured infrared and Raman lines of 41 crystals, half of the frequencies were within 1.6% and nine in ten within 7%, soft ones worst, but no intensity was compared with a measurement."}, "notes": ["By symmetry, the optical modes are 10Ag + 5Bg, seen in Raman spectra alone; and 5Au + 10Bu, seen in infrared spectra alone.", "The lines are at their harmonic, transverse frequencies. Stability away from Γ wasn't calculated. Only some are described one by one, mostly the strongest. Intensities are areas, averaged over directions and for a mole of the formula as it's written. A relative one has the largest as 100, and is null where symmetry forbids the line. Brackets give the direction of the field that is absorbed. Only the main shares of the kinetic energy are given. A line with no motion named may still stretch bonds.", "The remaining notes are on the crystal's structure and ground state.", "The gap in r²SCAN is typically 20 to 30% too narrow, by our tests."], "structure": {"cell": {"a": 14.299, "b": 3.779, "c": 5.219, "beta": 95.94}, "sites": [["Y", "4i", 0.1342, 0, 0.5704], ["C", "2a", 0, 0, 0], ["C", "4i", 0.3284, 0, 0.9057], ["N", "4i", 0.0119, 0, 0.2354], ["N", "4i", 0.31, 0, 0.6682], ["N", "4i", 0.3434, 0, 0.1376]], "relaxed_in": "r²SCAN", "starting_structure": "a calculated one from the Materials Cloud three-dimensional crystals database, as copied in the data set Massive Atomic Diversity"}, "values": {"infrared_active_lines": 15, "strongest_line_cm-1": 2103, "its_intensity_km_per_mol": 11143, "total_intensity_km_per_mol": 15609, "highest_polar_longitudinal_frequency_cm-1": 2262, "lines": [{"frequency_cm-1": 110, "symmetry": "Bg", "relative_intensity": null, "raman_active": true, "kinetic_energy": "Y 85%"}, {"frequency_cm-1": 220, "symmetry": "Bu (⊥ b)", "relative_intensity": 4, "raman_active": false, "kinetic_energy": "N 54%, Y 27%, C 19%", "motion": "shifts CN₂ groups"}, {"frequency_cm-1": 258, "symmetry": "Au (∥ b)", "relative_intensity": 5, "raman_active": false, "kinetic_energy": "N 49%, C 28%, Y 23%", "motion": "shifts CN₂ groups"}, {"frequency_cm-1": 279, "symmetry": "Bu (⊥ b)", "relative_intensity": 16, "raman_active": false, "kinetic_energy": "N 46%, Y 38%, C 15%", "motion": "shifts CN₂ groups"}, {"frequency_cm-1": 316, "symmetry": "Bu (⊥ b)", "relative_intensity": 3, "raman_active": false, "kinetic_energy": "N 85%", "motion": "turns CN₂ groups"}, {"frequency_cm-1": 635, "symmetry": "Bu (⊥ b)", "relative_intensity": 3, "raman_active": false, "kinetic_energy": "C 66%, N 34%", "motion": "bends CN₂ groups"}, {"frequency_cm-1": 2039, "symmetry": "Bu (⊥ b)", "relative_intensity": 3, "raman_active": false, "kinetic_energy": "C 72%, N 28%", "motion": "stretches C–N antisymmetrically"}, {"frequency_cm-1": 2103, "symmetry": "Bu (⊥ b)", "relative_intensity": 100, "raman_active": false, "kinetic_energy": "C 72%, N 28%", "motion": "stretches C–N antisymmetrically"}], "all_absorbing_lines_cm-1": [180, 192, 220, 258, 279, 316, 319, 380, 626, 635, 677, 718, 1327, 2039, 2103], "their_relative_intensities": [1, 1, 4, 5, 16, 3, 0, 1, 1, 3, 2, 1, 1, 3, 100]}, "ground_state": {"method": "r²SCAN", "program": "dft", "energy_above_hull_meV_per_atom": 0, "magnetic_order": "none"}, "notes_on_the_results": {"notes": ["The Born charges, as means over directions and each element's atoms, are 4.17 for Y, 1.71 for C and −2.25 for N."]}, "run_times": {"this_property": ["r²SCAN DFPT Γ-point phonons, permittivity and Born charges with their ground state (11 atoms, 135 k-points, 240-point k-mesh for the field's response in a reduced basis): 4.7 min on 16 vCPUs (Intel Xeon)."]}}